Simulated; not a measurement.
{"material": "amorphous SiO₂/largely crystalline HfO₂ with an oxide layer of 75% Ti and 25% C", "family": "dipole layers between amorphous silica and largely crystalline hafnia", "design": {"dopant": "Ti", "codopant": "C", "share": 25}, "added_cations_1e14_per_cm2": {"C": 1.81, "Ti": 5.44}, "method": "Learned potentials made this structure. NEP89 quenched the two films, and PET-MAD relaxed them, and then, with every mass set to 25 u, melted the middle of the stack at 5000 K, held it at 3200 K for 4.5 ps, cooled it to 1400 K in 9 ps and then to 100 K, and relaxed it. r²SCAN at 500 eV (PAW, Γ point, dipole correction) then relaxed it for up to 12 steps, towards 0.12 eV/Å. Atoms tagged 0 stayed where the potentials put them, and those tagged 2 moved as one body. The undoped stacks' and crystalline oxides' values were calculated beforehand in the DFT code, with the same PAW files. A threshold shift is the vacuum step of a blank, which is the same stack with a layer of HfO₂, less this stack's. In trials with C alone, no chain of bonds joined the silica to the hafnia in 12 of 16 cells. The shift of such a cell is that of two separate faces with the oxide between them, and not of a bonded gate stack. About half of the carbon was free CO₂.", "check_against_measurements": "This method missed its check: for six elements, differences between mean shifts were 0.32 V off, where 0.25 was allowed and predicting no change gives 0.44. That supports a large change's direction, and not its size. The other quantities are unchecked. No measured shift was compared for C. Measured with Ti alone, in other stacks: about +0.25 V for 1 nm of its oxide (Maeng et al., Applied Physics Letters 96, 082905, 2010).", "limits": "There is no silicon channel, gate metal or fixed charge, and the layer was put at the interface by hand. The potentials have no explicit long-range electrostatics. PET-MAD's energies favour large dipoles more than r²SCAN's do, so it probably exaggerates differences between layers. The slab's free faces can set its gap. The melt's height is fixed by an assumed volume for each oxide, which the added thickness mostly repeats.", "note": "This is one small glass. Its step scatters from glass to glass by 0.6 to 1.2 V, depending on the layer, so only the mean of many is a prediction. A state's shares are as the DFT code divides it among the atoms, and another division would give other shares.", "zero_of_the_shifts": "The blank only adds HfO₂ to HfO₂, which should shift nothing, yet its vacuum step lies 0.26 ± 0.05 V from that of the stack with no layer, for an unknown cause. So the zero of these shifts is unsure by about that much, and those from the blank were mostly more negative than the measured ones. This layer's mean shift is negative from the blank and positive from the stack with no layer, so the calculation doesn't show which way it moves a threshold.", "threshold_shift_of_all_cells_V": {"mean": -0.143, "standard_error": 0.059, "cells": 124, "mean_from_the_stack_with_no_layer": 0.131}, "r2SCAN": {"vacuum_step_hafnia_less_silica_eV": -0.224, "slab_gap_eV": 2.284, "highest_filled_state_shares": {"O": 0.97, "Si": 0.0, "Hf": 0.03, "C": 0.0, "Ti": 0.0}, "lowest_empty_state_shares": {"O": 0.21, "Si": 0.01, "Hf": 0.01, "C": 0.0, "Ti": 0.77}, "threshold_shift_V": -0.544, "largest_force_left_eV_per_angstrom": 0.093, "dopants": {"C": {"effective_coordination_number": 2.96, "oxygen_bond_angstrom": 1.281, "share_of_its_oxygens_on_Si": 0.0, "share_of_its_oxygens_on_Hf": 0.83}, "Ti": {"effective_coordination_number": 4.32, "oxygen_bond_angstrom": 1.862, "share_of_its_oxygens_on_Si": 0.2, "share_of_its_oxygens_on_Hf": 0.72}}, "Si_O_Si_bridges": 44, "oxygens_on_one_Si": 7, "O_O_bonds": 0}, "structure_from_the_learned_potentials": {"cell_angstrom": [10.5, 10.5, 30.0], "elements": "O Si Si O O Si Si O O Si O O O O O O Si Si O O O O O Si O O O O O Si O O Si Si Si O O O O O Si O Si O O Si O Si O O O O O O Si Si Si O Si O Si O O O O O Si Si Si O O O O O Hf O O O O O Hf O Hf O Hf O O O O Hf O O O O O Hf O Hf Hf O Hf O O Hf Hf O O O O Hf O O Hf O O Hf Hf O Hf Hf O Hf Hf O O O Hf O O O O Hf O Hf O O Hf Hf O O O O O O O O O O O C O O O C O O O O Ti Ti O O Ti Ti Ti Ti O O", "tags": "100010010110110111110011000011111010011100101100100110011100101100100111222212212121221211222221122221211212112212211212111111212112211222111111111111111111111111111111", "positions_angstrom": [[3.342, 1.631, 10.269], [0.858, 0.258, 6.866], [0.683, 7.931, 6.518], [0.767, 7.976, 8.148], [7.605, 2.951, 12.631], [5.648, 7.048, 6.773], [1.409, 3.101, 6.931], [3.347, 5.029, 13.278], [6.904, 7.275, 5.72], [2.62, 1.11, 11.588], [0.58, 9.089, 12.479], [8.52, 2.298, 8.394], [5.05, 2.781, 12.233], [6.262, 0.582, 12.755], [2.857, 6.079, 8.238], [3.075, 10.161, 12.091], [2.415, 6.378, 13.545], [6.454, 1.983, 11.982], [9.275, 7.584, 11.328], [2.001, 8.655, 10.31], [10.346, 3.455, 6.673], [1.143, 9.414, 5.984], [2.578, 2.139, 12.935], [9.683, 9.099, 11.613], [4.306, 6.373, 6.117], [8.108, 4.556, 7.172], [7.948, 8.412, 7.805], [8.141, 2.042, 5.92], [8.385, 9.675, 12.412], [6.765, 2.416, 9.035], [9.509, 5.173, 11.316], [1.753, 5.676, 10.628], [5.788, 7.646, 10.781], [8.178, 8.204, 6.184], [6.812, 9.568, 12.945], [1.36, 10.481, 8.389], [1.685, 6.778, 5.99], [5.057, 2.374, 8.522], [6.302, 8.895, 9.782], [2.886, 7.653, 12.652], [8.206, 0.493, 6.474], [6.148, 6.028, 7.921], [0.83, 2.194, 12.739], [6.993, 0.261, 7.569], [2.485, 6.736, 15.079], [2.109, 8.853, 11.926], [1.627, 2.932, 8.518], [8.802, 3.104, 6.997], [10.066, 9.612, 10.104], [5.395, 8.51, 7.502], [6.852, 3.969, 9.423], [0.99, 1.176, 11.464], [4.384, 6.842, 10.357], [9.749, 0.4, 6.988], [2.838, 5.842, 6.644], [3.505, 2.796, 9.155], [8.532, 6.328, 10.729], [6.92, 6.463, 11.014], [6.639, 9.308, 8.237], [1.596, 1.596, 6.298], [0.594, 5.189, 11.707], [2.412, 4.269, 6.358], [5.852, 8.48, 12.179], [6.772, 1.59, 10.424], [9.667, 7.594, 5.995], [8.064, 9.692, 5.479], [3.188, 5.789, 9.799], [0.899, 9.18, 9.239], [7.376, 5.182, 8.489], [8.542, 6.077, 9.144], [0.703, 3.662, 12.178], [3.752, 4.252, 9.808], [4.588, 6.619, 22.709], [4.258, 8.369, 24.52], [3.109, 10.119, 24.094], [7.067, 4.869, 24.474], [2.628, 4.779, 17.036], [9.511, 8.372, 24.518], [7.109, 10.122, 22.515], [3.707, 2.738, 15.352], [0.446, 1.369, 22.988], [10.478, 6.701, 18.269], [5.702, 4.868, 22.996], [0.445, 3.228, 16.022], [3.112, 3.119, 24.092], [1.814, 4.874, 24.47], [3.786, 9.758, 15.708], [7.115, 6.613, 22.513], [7.874, 6.664, 19.502], [1.521, 6.49, 16.773], [4.585, 3.119, 22.701], [4.584, 10.122, 22.71], [9.836, 6.623, 22.705], [1.813, 1.369, 24.46], [9.51, 4.874, 24.521], [3.758, 10.143, 20.332], [6.159, 0.788, 16.649], [8.365, 6.62, 24.098], [5.7, 1.371, 22.999], [9.508, 1.365, 24.516], [8.364, 3.12, 24.103], [0.068, 8.065, 20.677], [1.86, 3.123, 22.508], [1.995, 3.189, 20.481], [9.841, 1.581, 15.841], [7.116, 3.12, 22.516], [6.605, 2.759, 18.302], [9.836, 3.123, 22.712], [0.56, 1.703, 20.856], [5.53, 2.804, 16.476], [9.83, 10.119, 22.699], [7.069, 8.369, 24.466], [7.394, 0.814, 18.625], [1.86, 10.116, 22.507], [1.864, 6.619, 22.508], [9.698, 2.511, 19.612], [6.833, 4.799, 19.01], [4.254, 1.374, 24.52], [9.588, 8.706, 17.37], [3.112, 6.618, 24.096], [2.97, 7.001, 18.12], [6.383, 8.04, 19.185], [9.802, 6.143, 19.987], [2.065, 8.894, 20.311], [0.551, 4.729, 20.786], [4.067, 2.401, 17.849], [0.451, 4.873, 22.993], [5.511, 4.723, 17.333], [1.817, 8.371, 24.465], [8.028, 2.66, 15.489], [5.223, 8.746, 20.625], [8.363, 10.119, 24.096], [7.066, 1.374, 24.475], [2.11, 2.814, 16.892], [5.398, 6.299, 19.228], [4.256, 4.865, 24.515], [0.45, 8.373, 22.99], [5.698, 8.37, 22.996], [9.331, 10.136, 16.147], [1.439, 0.854, 16.489], [5.858, 3.911, 20.422], [8.823, 4.348, 19.41], [3.296, 10.131, 18.423], [3.474, 4.264, 19.619], [5.569, 0.777, 19.73], [5.76, 8.509, 17.366], [8.228, 1.413, 20.254], [6.608, 9.24, 14.519], [7.987, 9.324, 18.601], [9.082, 6.246, 15.56], [10.379, 1.661, 13.869], [8.293, 5.533, 14.795], [1.134, 2.884, 18.678], [0.864, 8.826, 19.946], [1.077, 8.533, 16.627], [0.901, 6.068, 13.027], [10.306, 5.971, 15.62], [5.816, 3.81, 14.583], [7.616, 3.825, 14.242], [5.582, 9.644, 15.994], [9.155, 1.674, 17.862], [3.459, 1.699, 20.557], [3.919, 5.508, 18.296], [2.392, 9.854, 16.888], [4.064, 3.419, 13.642], [4.875, 2.554, 19.539], [8.582, 7.231, 16.224], [0.387, 9.446, 18.948]]}, "structure_after_r2SCAN": {"cell_angstrom": [10.5, 10.5, 30.0], "elements": "O Si Si O O Si Si O O Si O O O O O O Si Si O O O O O Si O O O O O Si O O Si Si Si O O O O O Si O Si O O Si O Si O O O O O O Si Si Si O Si O Si O O O O O Si Si Si O O O O O Hf O O O O O Hf O Hf O Hf O O O O Hf O O O O O Hf O Hf Hf O Hf O O Hf Hf O O O O Hf O O Hf O O Hf Hf O Hf Hf O Hf Hf O O O Hf O O O O Hf O Hf O O Hf Hf O O O O O O O O O O O C O O O C O O O O Ti Ti O O Ti Ti Ti Ti O O", "tags": "100010010110110111110011000011111010011100101100100110011100101100100111222212212121221211222221122221211212112212211212111111212112211222111111111111111111111111111111", "positions_angstrom": [[3.4, 1.62, 10.249], [0.858, 0.258, 6.866], [0.683, 7.931, 6.518], [0.767, 7.976, 8.148], [7.703, 2.918, 12.578], [5.648, 7.048, 6.773], [1.409, 3.101, 6.931], [3.426, 5.044, 13.222], [6.904, 7.275, 5.72], [2.687, 1.104, 11.575], [0.618, 9.091, 12.466], [8.52, 2.298, 8.394], [5.129, 2.783, 12.176], [6.314, 0.585, 12.747], [2.857, 6.079, 8.238], [3.132, 10.152, 12.079], [2.478, 6.373, 13.508], [6.526, 1.97, 11.955], [9.339, 7.574, 11.303], [2.02, 8.674, 10.29], [10.346, 3.455, 6.673], [1.143, 9.414, 5.984], [2.634, 2.153, 12.898], [9.72, 9.094, 11.604], [4.306, 6.373, 6.117], [8.108, 4.556, 7.172], [7.948, 8.412, 7.805], [8.141, 2.042, 5.92], [8.417, 9.664, 12.38], [6.78, 2.416, 9.026], [9.533, 5.175, 11.326], [1.772, 5.728, 10.601], [5.813, 7.652, 10.787], [8.178, 8.204, 6.184], [6.86, 9.568, 12.935], [1.36, 10.481, 8.389], [1.685, 6.778, 5.99], [5.084, 2.385, 8.496], [6.319, 8.893, 9.778], [2.916, 7.638, 12.585], [8.206, 0.493, 6.474], [6.148, 6.028, 7.921], [0.89, 2.212, 12.662], [6.993, 0.261, 7.569], [2.592, 6.781, 15.023], [2.144, 8.861, 11.904], [1.627, 2.932, 8.518], [8.802, 3.104, 6.997], [10.073, 9.616, 10.095], [5.395, 8.51, 7.502], [6.852, 3.969, 9.423], [1.061, 1.152, 11.425], [4.418, 6.842, 10.343], [9.749, 0.4, 6.988], [2.838, 5.842, 6.644], [3.544, 2.797, 9.152], [8.561, 6.33, 10.729], [6.953, 6.478, 11.025], [6.639, 9.308, 8.237], [1.596, 1.596, 6.298], [0.633, 5.199, 11.677], [2.412, 4.269, 6.358], [5.88, 8.491, 12.178], [6.808, 1.566, 10.396], [9.667, 7.594, 5.995], [8.064, 9.692, 5.479], [3.212, 5.8, 9.793], [0.899, 9.18, 9.239], [7.376, 5.182, 8.489], [8.548, 6.071, 9.144], [0.791, 3.653, 12.034], [3.759, 4.256, 9.805], [4.829, 6.728, 22.614], [4.499, 8.477, 24.425], [3.351, 10.228, 23.999], [7.308, 4.978, 24.378], [2.798, 4.822, 16.948], [9.752, 8.481, 24.422], [7.351, 10.231, 22.419], [3.871, 2.736, 15.27], [0.687, 1.478, 22.892], [10.654, 6.771, 18.23], [5.944, 4.977, 22.9], [0.647, 3.252, 15.891], [3.354, 3.227, 23.996], [2.056, 4.983, 24.375], [3.908, 9.818, 15.65], [7.357, 6.722, 22.417], [8.056, 6.742, 19.4], [1.672, 6.53, 16.749], [4.827, 3.228, 22.606], [4.825, 10.23, 22.614], [10.078, 6.731, 22.609], [2.054, 1.478, 24.365], [9.752, 4.983, 24.425], [3.906, 10.224, 20.311], [6.313, 0.82, 16.6], [8.607, 6.728, 24.002], [5.942, 1.48, 22.904], [9.75, 1.474, 24.42], [8.605, 3.229, 24.007], [0.206, 8.175, 20.584], [2.101, 3.232, 22.412], [2.193, 3.289, 20.393], [10.005, 1.625, 15.798], [7.357, 3.228, 22.421], [6.806, 2.818, 18.197], [10.077, 3.232, 22.617], [0.778, 1.795, 20.763], [5.715, 2.839, 16.4], [10.071, 10.228, 22.604], [7.31, 8.478, 24.371], [7.583, 0.887, 18.568], [2.101, 10.225, 22.412], [2.106, 6.727, 22.412], [9.898, 2.596, 19.541], [7.035, 4.864, 18.892], [4.496, 1.482, 24.424], [9.736, 8.752, 17.294], [3.354, 6.727, 24.0], [3.151, 7.051, 18.045], [6.545, 8.098, 19.109], [9.963, 6.233, 19.951], [2.192, 9.015, 20.237], [0.752, 4.821, 20.688], [4.257, 2.454, 17.771], [0.692, 4.982, 22.898], [5.698, 4.769, 17.218], [2.058, 8.48, 24.369], [8.143, 2.708, 15.441], [5.385, 8.82, 20.53], [8.605, 10.227, 24.001], [7.308, 1.482, 24.38], [2.283, 2.854, 16.822], [5.595, 6.345, 19.12], [4.498, 4.974, 24.419], [0.691, 8.482, 22.894], [5.94, 8.479, 22.9], [9.531, 10.171, 16.057], [1.586, 0.898, 16.457], [6.07, 3.976, 20.306], [9.011, 4.427, 19.344], [3.488, 10.205, 18.379], [3.679, 4.348, 19.525], [5.766, 0.866, 19.682], [5.868, 8.522, 17.303], [8.446, 1.478, 20.172], [6.719, 9.238, 14.506], [8.128, 9.39, 18.486], [9.236, 6.251, 15.514], [10.409, 1.725, 13.785], [8.447, 5.543, 14.742], [1.316, 2.976, 18.588], [0.994, 8.943, 19.858], [1.25, 8.569, 16.588], [0.957, 6.025, 13.025], [10.448, 5.94, 15.614], [5.953, 3.842, 14.492], [7.75, 3.84, 14.165], [5.694, 9.689, 15.97], [9.332, 1.754, 17.781], [3.64, 1.783, 20.472], [4.116, 5.565, 18.19], [2.549, 9.902, 16.864], [4.175, 3.443, 13.596], [5.069, 2.616, 19.468], [8.746, 7.262, 16.143], [0.522, 9.562, 18.856]]}, "run_times": ["melt and quench of 2 cells with the learned potential PET-MAD, 64 runs (168 atoms): 2,254 to 6,858 s each on 4 vCPUs (AMD EPYC, Intel Xeon).", "r²SCAN relaxation, 124 runs (168 atoms): 97 to 1,110 s each on 16 vCPUs (AMD EPYC, Intel Xeon).", "HSE06 single point, 4 runs (168 atoms): 434 to 783 s each on 16 vCPUs (AMD EPYC, Intel Xeon)."]}